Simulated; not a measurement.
{"formula": "Pd3Cu2As", "space_group": "Cmmm", "property": "electric field gradients and quadrupole couplings", "method": {"name": "r²SCAN", "program": "dft", "known_error": "In our tests on 74 crystals, 83 quadrupole couplings of various elements lay typically 10% from the measured ones, and within 25% four times in five, though small ones can be far off."}, "notes": ["The gradients are for atoms at rest. Vzz is the tensor's principal value of largest size. A coupling is the size of eQVzz/h, for the isotope's tabulated quadrupole moment Q (Stone, IAEA, INDC(NDS)-0833, 2021). A site's number counts its element's sites in the structure's order."], "caution": "Some of these results are doubtful; see the notes after them.", "structure": {"cell": {"a": 4.406, "b": 13.501, "c": 5.656}, "sites": [["Pd", "4k", 0, 0, 0.2476], ["Pd", "8n", 0, 0.3338, 0.2499], ["Cu", "2b", 0.5, 0, 0], ["Cu", "2c", 0.5, 0, 0.5], ["Cu", "4i", 0, 0.1671, 0], ["As", "4j", 0, 0.1544, 0.5]], "relaxed_in": "r²SCAN", "starting_structure": "a calculated one from the Alexandria database"}, "values": {"sites": {"Pd1": {"Vzz_1e21_V_per_m2": null}, "Pd2": {"Vzz_1e21_V_per_m2": null}, "Cu1": {"Vzz_1e21_V_per_m2": 0.42, "asymmetry": 0.35, "Vzz_axis": "along b", "isotope": "63Cu", "quadrupole_coupling_size_MHz": 2.22, "highest_NQR_line_MHz": 1.13}, "Cu2": {"Vzz_1e21_V_per_m2": -1.5, "asymmetry": 0.55, "Vzz_axis": "along c (towards a neighbouring Cu)", "isotope": "63Cu", "quadrupole_coupling_size_MHz": 7.97, "highest_NQR_line_MHz": 4.18}, "Cu3": {"Vzz_1e21_V_per_m2": 2.72, "asymmetry": 0.08, "Vzz_axis": "along c (towards a neighbouring As)", "isotope": "63Cu", "quadrupole_coupling_size_MHz": 14.4, "highest_NQR_line_MHz": 7.23}, "As": {"Vzz_1e21_V_per_m2": 5.27, "asymmetry": 0.08, "isotope": "75As", "quadrupole_coupling_size_MHz": 39.7, "highest_NQR_line_MHz": 19.8}}}, "ground_state": {"method": "r²SCAN", "program": "dft", "energy_above_hull_meV_per_atom": 76, "magnetic_order": "none"}, "notes_on_the_results": {"notes": ["In 10²¹ V/m², Vzz comes out as +5.25 (asymmetry 0.38) at Pd1 and +2.85 (asymmetry 0.65) at Pd2. That isn't given as a value, since it's what is left of large parts that cancel, on which our codes have disagreed.", "At Cu1, a coarser mesh of k-points changes the gradient by 13%.", "By Löwdin's projections, Cu1's d orbitals hold 9.80 electrons, and dxy + dx²−y² − (dxz + dyz)/2 − dz² is +0.01, with z along the axis of Vzz; Cu2's d orbitals hold 9.81 electrons, and dxy + dx²−y² − (dxz + dyz)/2 − dz² is −0.01, with z along the axis of Vzz; Cu3's d orbitals hold 9.78 electrons, and dxy + dx²−y² − (dxz + dyz)/2 − dz² is +0.02, with z along the axis of Vzz. These counts move charge from anions to cations, so they compare only between sites with like neighbours, and to about 0.03 electron. A positive imbalance makes Vzz more positive, but uneven p orbitals, which aren't counted, often outweigh it.", "At As, a coarser mesh of k-points may change the gradient by up to a quarter, or by 0.04 × 10²¹ V/m² where it is small."]}, "run_times": {"this_property": ["r²SCAN single point with electric field gradients (12 atoms, 1,152 k-points): 27 s on 16 vCPUs (AMD EPYC).", "r²SCAN single point with electric field gradients (12 atoms, 540 k-points): 2.1 min on 4 vCPUs (Intel Xeon).", "r²SCAN single point (12 atoms, 540 k-points): 3.4 min on 4 vCPUs (Intel Xeon).", "Together these used 29 vCPU-minutes."]}}